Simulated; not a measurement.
{"formula": "HfTi2Nb2", "space_group": "P2_1/m", "property": "relaxed structure and formation energy", "method": {"name": "r²SCAN", "program": "dft", "known_error": "On alloys and other crystals with few anions or none in our tests, it missed measured formation enthalpies by 0.05 eV per atom and volumes by 1.5% on average. Its competing phases and elements may have used any of our builds. Put on one zero, their energies agreed within 0.13 meV per atom in nine of ten, but about one magnetic run in fifty ended in another state."}, "notes": ["A learned potential took the relaxation's first steps, and DFT finished it. No distortion of lower symmetry was looked for, except any that an order of spins or orbitals brings, so the crystal may be unstable against one.", "The values with spin–orbit coupling rest on a further run, with no atom moved. All the others leave it out.", "The hull is built from a list of measured and predicted phases of these elements, in the same method. Most of those were relaxed by a learned potential and then loosely by DFT, which in a few left the potential's cell as it was.", "In our tests the cohesive energies of 22 transition metals missed by 0.4 eV per atom on average, and a compound carries its elements' errors in proportion.", "The states at the Fermi level are averaged over about 0.1 eV.", "A label such as Ti1 counts that element's sites, in the structure's order.", "The formation energy is relative to hcp Hf, ω-Ti (lower in r²SCAN than its usual form) and bcc Nb.", "Our list of phases has no other structure of this formula, so none was compared."], "values": {"formation_energy_eV_per_atom": 0.076, "energy_above_hull_meV_per_atom": 87, "cohesive_energy_eV_per_atom": 5.64, "band_gap_eV": 0.0, "states_at_fermi_level_per_eV_per_atom": 0.93, "unenhanced_sommerfeld_coefficient_mJ_per_K2_per_mol_of_atoms": 2.19, "density_g_per_cm3": 8.23, "volume_Å3_per_atom": 18.57, "magnetic_order": "none", "formation_energy_with_spin_orbit_eV_per_atom": 0.073, "band_gap_with_spin_orbit_eV": 0.0, "states_at_fermi_level_with_spin_orbit_per_eV_per_atom": 0.93, "dimensions_of_bonding": 3, "is_polar": false, "nearest_neighbours_Å": {"Ti–Nb": 2.59, "Nb–Nb": 2.67, "Hf–Nb": 2.87}, "neighbours": {"Hf": "7 Nb at 2.87 to 3.36 Å and 7 Ti at 2.90 to 3.37 Å", "Ti1": "6 Nb at 2.72 to 3.19 Å, 3 Ti (1 at 2.87 and 2 at 3.18 Å) and 3 Hf (2 at 2.94 and 1 at 2.98 Å) [distorted anticuboctahedron]", "Ti2": "4 Nb (1 at 2.59, 1 at 2.76 and 2 at 2.92 Å), 5 Ti (1 at 2.87, 2 at 3.18 and 2 at 3.25 Å) and 4 Hf (1 at 2.90, 1 at 3.15 and 2 at 3.37 Å)", "Nb1": "5 Ti at 2.59 to 3.19 Å, 5 Nb (1 at 2.67, 2 at 3.36 and 2 at 3.44 Å) and 3 Hf (2 at 2.87 and 1 at 3.02 Å)", "Nb2": "5 Nb (1 at 2.67, 2 at 2.91 and 2 at 3.44 Å), 5 Ti at 2.76 to 3.16 Å and 4 Hf (1 at 3.02, 1 at 3.15 and 2 at 3.36 Å)"}, "lowest_mixture_of_other_formulas": [{"formula": "HfTi2", "space_group": "P6/mmm", "share_of_atoms": 0.6, "formation_energy_eV_per_atom": -0.017, "structure_is_from": "OQMD"}, {"formula": "Nb", "share_of_atoms": 0.4}], "energy_above_that_mixture_meV_per_atom": 87}, "structure": {"cell": {"a": 5.462, "b": 4.857, "c": 7.181, "beta": 102.9}, "sites": [["Hf", "2e", 0.2223, 0.25, 0.2465], ["Ti", "2e", 0.0881, 0.25, 0.8212], ["Ti", "2e", 0.8026, 0.25, 0.4337], ["Nb", "2e", 0.4952, 0.25, 0.6608], ["Nb", "2e", 0.6485, 0.25, 0.0412]], "relaxed_in": "r²SCAN", "before_relaxation": {"source": "a calculated one from the Alexandria database", "space_group": "P2_1/m", "cell": {"a": 5.471, "b": 4.832, "c": 7.223, "beta": 102.6}, "sites": [["Hf", "2e", 0.2276, 0.25, 0.2469], ["Ti", "2e", 0.0846, 0.25, 0.8224], ["Ti", "2e", 0.8078, 0.25, 0.4349], ["Nb", "2e", 0.4877, 0.25, 0.6595], ["Nb", "2e", 0.6504, 0.25, 0.0431]]}}, "notes_on_the_results": {"notes": ["No lower state came from starting with parallel or opposed spins."]}, "run_times": {"relaxation_and_ground_state": ["The learned potential PET-MAD, first guess at the structure, which DFT may not use (10 atoms): 11 s on 4 vCPUs (AMD EPYC).", "r²SCAN single point (10 atoms, 48 k-points, spin-polarised): 63 s on 4 vCPUs (Intel Xeon).", "r²SCAN relaxation, 3 runs (10 atoms, 200 k-points): from 12 s (3 steps) to 76 s (spin-polarised, 10 steps) on 16 vCPUs, summing to 2.0 min.", "r²SCAN single point, 17 runs: from 8 s (10 atoms, 180 k-points, spin-polarised, light settings) to 72 s (20 atoms, 100 k-points, spin-polarised, light settings) on 16 vCPUs, summing to 6.0 min.", "r²SCAN single point, 4 runs (10 atoms, light settings): from 21 s to 27 s (both of those: 200 k-points) on 4 vCPUs (Intel Xeon), summing to 93 s.", "r²SCAN single point with band energies (10 atoms, 240 k-points, bands at 327 k-points): 26 s on 16 vCPUs (Intel Xeon).", "r²SCAN single point with density of states (10 atoms, 90 k-points, 720-point k-mesh for the density of states): 8 s on 16 vCPUs (AMD EPYC).", "r²SCAN+SOC single point with density of states (10 atoms, 90 k-points, 720-point k-mesh for the density of states): 63 s on 16 vCPUs (Intel Xeon).", "Together these used 2.7 vCPU-hours."]}}